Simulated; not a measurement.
{"reaction": "TaCl4(NHMe) → TaCl4 + NHMe", "what": "Loss of NHMe from tetrachloro(methylamido)tantalum as a radical, in the gas", "ligands": {"NHMe": "methylamido"}, "about": "Each species is calculated as one uncharged molecule in vacuum, in its lowest form found, whatever its form in a real solid, liquid or vapour. Molecules are chosen to fill series, and some have never been made.", "series": ["Loss of X from TaCl4X as a radical, in the gas"], "method": {"program": "The DFT code, in Gaussian basis sets, with all electrons and scalar relativity (X2C).", "structures": "Shapes, conformers and spins were searched with the learned potential OrbMol-v2. The lowest few of each spin were then relaxed in PBE0-D3(BJ), which also gave the harmonic vibrations. That used x2c-TZVPPall on C and H, and the energies' basis on other atoms.", "energies": "Single points on those structures, each with a search for lower electronic states, in x2c-TZVPPall (quadruple zeta from K on) with added diffuse functions, and with no counterpoise correction. Open shells are unrestricted, and so is a singlet where that lowers it. Each species has the spin that is lowest in ωB97M-V, which is the main method. ωB97M(2) is a double hybrid. Its second-order term can fail badly for a partly filled d shell, above all in the first row.", "CCSD(T)": "On restricted Hartree–Fock orbitals, in x2c-TZVPPall, plus MP2's change on going to x2c-QZVPPall with added diffuse functions. Hf to Hg instead have cc-pwCVTZ-PP and cc-pwCVQZ-PP, with core potentials. The valence is correlated, with any shells just under it, and the rest is frozen. It isn't extrapolated to a complete basis.", "thermal_terms": "An ideal gas at 1 bar, of rigid rotors with PBE0-D3(BJ)'s unscaled harmonic vibrations. The entropy of modes under about 100 cm⁻¹ is damped by Grimme's formula. Only one conformer counts, so entropies and free energies of floppy molecules are rough. All the methods share these terms, and the spin–orbit shift.", "charges_and_bond_orders": "Intrinsic charges and spin populations come from the DFT code's own form of intrinsic atomic orbitals, and bond orders are Wiberg–Mayer indices in similar orbitals.", "spin_orbit_coupling": "Its shift is that of self-consistent two-component PBE0, in a triple-zeta basis with spin–orbit core potentials on heavy atoms. A light degenerate radical has its first-order lowering instead, and a free F, Cl or Br atom has its hydride's shift plus that lowering (an atom's from the DFT code's built-in PBE atom)."}, "check_against_measurements": "This reaction counts as unchecked, as the check had too few cases like it. On 30 measured transition metals' bond enthalpies (nearly all to F, Cl or methyl, and none of them to Zr or Hf), ωB97M-V is off by a mean of 18 kJ/mol (4.8%), and passes the marks that were set beforehand.", "check_of_the_search": "Of 139 random reactions that were searched again, with 2.5 times the effort and other random starts, 0 of 263 species and 2 of 32 saddles came out over 4 kJ/mol lower. The largest fall in a barrier was 41 kJ/mol (13%). The reaction enthalpies moved by a mean of 0.1 kJ/mol (0.04%). That leaves out 1 whose repeat hadn't ended.", "products_less_reactants": {"enthalpy_at_298_K_kJ_per_mol": {"ωB97M-V": 319.1, "PBE0-D3(BJ)": 319.2, "r²SCAN-D4": 318.1, "ωB97M(2)": 338.7, "CCSD(T)": 336.1}, "agreement": "The 5 values agree on its sign. They span 21 kJ/mol, or 6% of ωB97M-V's.", "its_parts_kJ_per_mol": {"ωB97M-V electronic energy": 334.7, "spin–orbit shift": -2.8, "PBE0-D3(BJ) zero-point energy": -14.9, "heating to 298 K": 2.2}, "PBE0-D3(BJ)_entropy_at_298_K_J_per_mol_K": 178, "ωB97M-V_Gibbs_energy_at_1_bar_kJ_per_mol": {"298 K": 266, "500 K": 229, "700 K": 193}, "D3(BJ)_dispersion's_part_of_PBE0's_value_kJ_per_mol": 14.3}, "the_broken_bond_in_PBE0-D3(BJ)": {"ligand": "NHMe", "distances_Å": {"Ta–N": 1.933}, "bond_order": 1.18, "relaxed_force_constant_N_per_m": 387, "ligand's_intrinsic_charge_e": -0.12, "ligand's_Bader_charge_e": -0.38, "electronic_energy_to_part_the_unrelaxed_fragments_kJ_per_mol": 414, "their_relaxation_afterwards_kJ_per_mol": {"the rest": -75, "the ligand": -4}}, "ceilings_on_the_rate": {"method": "A rough ceiling, as no path was searched: the equilibrium constant, times the rate at which the two products would rejoin if every collision of hard spheres 5 Å across did so, and at most kT/h. A barrier to rejoining, a change of spin or the need to line up makes the real rate lower, perhaps by powers of ten. It's the forward rate alone, in the high-pressure limit, so a small molecule at a reactor's pressure can be far slower, and a surface far faster. The rates aren't checked against measurements, and an error of 10 kJ/mol changes one 8-fold at 300 °C. The methods share their entropies, whose error can be tenfold too, and isn't in the spread.", "200 °C": {"log10_of_the_rate_per_s": {"ωB97M-V": -16.0, "PBE0-D3(BJ)": -16.0, "r²SCAN-D4": -15.9, "ωB97M(2)": -18.1, "CCSD(T)": -17.8}, "spread_across_methods_in_powers_of_ten": 2.3, "in_ωB97M-V": {"set_by": "the products' parting", "ΔH_kJ_per_mol": 318, "log10_of_the_prefactor_of_exp(−ΔH/RT)_per_s": 19.1}}, "300 °C": {"log10_of_the_rate_per_s": {"ωB97M-V": -9.9, "PBE0-D3(BJ)": -9.9, "r²SCAN-D4": -9.8, "ωB97M(2)": -11.6, "CCSD(T)": -11.4}, "spread_across_methods_in_powers_of_ten": 1.9, "in_ωB97M-V": {"set_by": "the products' parting", "ΔH_kJ_per_mol": 316, "log10_of_the_prefactor_of_exp(−ΔH/RT)_per_s": 19.0}}, "400 °C": {"log10_of_the_rate_per_s": {"ωB97M-V": -5.6, "PBE0-D3(BJ)": -5.6, "r²SCAN-D4": -5.5, "ωB97M(2)": -7.1, "CCSD(T)": -6.9}, "spread_across_methods_in_powers_of_ten": 1.6, "in_ωB97M-V": {"set_by": "the products' parting", "ΔH_kJ_per_mol": 315, "log10_of_the_prefactor_of_exp(−ΔH/RT)_per_s": 18.9}}}, "species": [{"species": "TaCl4(NHMe)", "name": "tetrachloro(methylamido)tantalum", "formula": "CH4Cl4NTa", "spin": "singlet", "starts_relaxed": {"by the learned potential": 24, "by DFT, until clearly higher": 1}, "in_PBE0-D3(BJ)": {"bonds_to_the_centre": [{"ligand": "Cl", "count": 1, "distances_Å": {"Ta–Cl": 2.331}, "bond_order": 0.9, "relaxed_force_constant_N_per_m": 207, "ligand's_intrinsic_charge_e": -0.34}, {"ligand": "Cl", "count": 2, "distances_Å": {"Ta–Cl": 2.292}, "bond_order": 0.97, "relaxed_force_constant_N_per_m": 236, "ligand's_intrinsic_charge_e": -0.31}, {"ligand": "Cl", "count": 1, "distances_Å": {"Ta–Cl": 2.316}, "bond_order": 0.95, "relaxed_force_constant_N_per_m": 219, "ligand's_intrinsic_charge_e": -0.31}, {"ligand": "NHMe", "count": 1, "distances_Å": {"Ta–N": 1.933}, "bond_order": 1.18, "relaxed_force_constant_N_per_m": 387, "ligand's_intrinsic_charge_e": -0.12}], "angles_degrees": {"Cl–Ta–Cl": [91, 125, 176], "Cl–Ta–N": [88, 118]}, "centre's_charge_e": {"intrinsic": 1.39, "Bader": 2.64}, "dipole_moment_D": 3.16, "highest_filled_level_eV": -8.23, "orbital_gap_eV": 4.99, "zero_point_energy_kJ_per_mol": 156.1, "entropy_at_298_K_J_per_mol_K": 449, "strongest_harmonic_infrared_bands_[cm⁻¹,km/mol]": [[363, 171], [393, 126], [540, 72], [582, 46], [1144, 103]], "atoms_Å": "Ta 0.000 0.000 0.000; Cl -1.680 -1.575 -0.358; Cl 0.358 -0.814 2.112; Cl -1.436 1.710 -0.513; Cl 1.755 1.492 0.239; C 2.238 -0.628 -2.134; N 0.968 -0.822 -1.457; H 2.984 -1.342 -1.777; H 2.112 -0.768 -3.210; H 2.610 0.377 -1.955; H 0.478 -1.627 -1.827"}}, {"species": "TaCl4", "name": "tantalum tetrachloride", "formula": "Cl4Ta", "spin": "doublet", "⟨S²⟩_in_ωB97M-V": 0.752, "starts_relaxed": {"by the learned potential": 16, "by DFT, until clearly higher": 5}, "in_PBE0-D3(BJ)": {"bonds_to_the_centre": [{"ligand": "Cl", "count": 4, "distances_Å": {"Ta–Cl": 2.266}, "bond_order": 1.06, "relaxed_force_constant_N_per_m": 278, "ligand's_intrinsic_charge_e": -0.29}], "angles_degrees": {"Cl–Ta–Cl": [103, 124]}, "centre's_charge_e": {"intrinsic": 1.15, "Bader": 2.23}, "centre's_intrinsic_spin_population": 0.91, "dipole_moment_D": 0.0, "highest_filled_level_eV": -5.84, "orbital_gap_eV": 2.72, "zero_point_energy_kJ_per_mol": 12.6, "entropy_at_298_K_J_per_mol_K": 382, "strongest_harmonic_infrared_bands_[cm⁻¹,km/mol]": [[107, 7], [392, 58], [406, 204]], "atoms_Å": "Ta 0.000 0.000 0.000; Cl 0.661 -1.938 -0.971; Cl 1.082 1.975 -0.246; Cl 0.254 -0.437 2.209; Cl -1.998 0.399 -0.992"}}, {"species": "NHMe", "name": "methylaminyl radical", "formula": "CH4N", "smiles": "C[NH]", "spin": "doublet", "⟨S²⟩_in_ωB97M-V": 0.754}], "run_times": ["search over shapes, conformers and spins, with the learned potential OrbMol-v2, 3 runs (5 to 11 atoms): 15 to 55 s each on 4 vCPUs (AMD EPYC).", "PBE0-D3(BJ) relaxations and vibrations, in the DFT code (11 atoms): 219 s on 8 vCPUs (AMD EPYC).", "single points in four functionals, with PBE0's charges and bond orders, in the DFT code (11 atoms): 122 s on 8 vCPUs (AMD EPYC).", "PBE0-D3(BJ) relaxations and vibrations, in the DFT code, 2 runs (5 to 6 atoms): 23 to 1,761 s each on 4 vCPUs (AMD EPYC).", "single points in four functionals, with PBE0's charges and bond orders, in the DFT code, 2 runs (5 to 6 atoms): 20 to 140 s each on 4 vCPUs (AMD EPYC).", "PBE0 single points without and with spin–orbit coupling, in the DFT code, 3 runs (5 to 11 atoms): 8 to 47 s each on 4 vCPUs (AMD EPYC).", "CCSD(T) in a triple-zeta basis, and MP2 in a quadruple-zeta one, in the DFT code, 2 runs (5 to 11 atoms): 214 to 257 s each on 16 vCPUs (AMD EPYC).", "CCSD(T) in a triple-zeta basis, and MP2 in a quadruple-zeta one, in the DFT code (6 atoms): 11 s on 4 vCPUs (AMD EPYC).", "PBE0-D3(BJ) single points of the two unrelaxed fragments, in the DFT code (5 atoms): 19 s on 4 vCPUs (AMD EPYC)."]}